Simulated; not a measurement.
{"film": "amorphous In–Ga–Zn oxide (In:Ga:Zn = 1:2:1)", "defect": "an oxygen vacancy", "method": "Plane-wave PAW DFT in VASP 6.6.1, with the potentials In_d, Ga_d_GW, Zn, O and H, at 450 eV, in a periodic amorphous cell of about 72 metal atoms, made self-consistent at the one k-point (¼, ¼, ¼). Each run begins with a rough one in PBEsol, which in a charged cell gives a BRMIX warning, as it starts from neutral atoms. Every run is a single point at a structure that r²SCAN relaxed in our DFT code, in a cell that a learned potential had quenched. A defect's structure is a minimum from a search about one site. It needn't be the lowest there, nor its charge the stable one. The cell has one defect for about 100 O, and a uniform background cancels any charge. Its O are matched to the perfect film's by the least movement, which also names any vacant site, and a distance from the defect is from the nearest of that site and its H. r²SCAN and LAK are meta-GGAs, and HSE06 is a screened hybrid. A shift is a core electron's binding energy, as XPS sees it, less its element's mean in the perfect cell. An initial-state shift has no hole, and is that of the depth of r²SCAN's 1s level, for the metals too. A shift with the hole comes from the cost in total energy of taking an electron from one atom's O 1s, In 3d, Ga 2p or Zn 2p shell and out of the cell, while the valence electrons relax, without spin, and the atoms and the other core electrons are held. That cost less the 1s level's depth is set against its mean over eight O, or two atoms of that metal, drawn at random from the perfect cell, and the difference is added to the initial-state shift. A defect's cell is aligned with the perfect one on the levels of the half of the atoms that lie furthest from the defect. The atoms described are any hydroxyl's O, the nearest metal to any H on metal and, where electrons are trapped, the nearby metal or pair of metals whose spheres gain most s electrons in r²SCAN. Beside an H, those must also match the metals that hold the electrons in our DFT code. If that leaves no O or no metal, the most changed one is added, which is that within 4 Å whose 1s level the defect moves most, up or down. In, Ga and Zn count as bonded to O within 2.65, 2.35 and 2.5 Å, and to H within 2.45, 2.2 and 2.25, and H to O within 1.3.", "film's_making": "The film is modelled by 8 cubic, periodic and stoichiometric cells of 171 atoms, with no surface and no hydrogen of their own. A learned potential cooled each from a melt, at 10 K/ps from 1,900 to 700 K, at no pressure. r²SCAN relaxed the cells to zero pressure, though a cube keeps a shear stress of about 1 GPa, and aged them: it put a vacancy (neutral, and +2) or a proton at each O, or a hydride beside each metal atom, relaxed, undid that and relaxed again, and kept any form that was over 0.04 eV lower with no O–O or metal–metal bond. A wider search can still find lower ones. A sputtered or ALD film isn't made so, and its structure may differ.", "known_errors": "An initial-state shift can have the wrong sign beside a defect: in our first 450 or so defects, r²SCAN's hole added 0.4 to 1.0 eV at a hydroxyl, and took 0.3 to 1.0 eV from a metal with trapped electrons, 0.2 ± 0.1 from a hydride's metal and 0.1 ± 0.2 from an O beside a vacancy. Beside a charged defect that was alone, with no free carriers, the shifts would be roughly 0.2 eV higher for each positive charge and lower for each negative one, which can be 100% of them, and that isn't added. The few drawn atoms leave the zero of the shifts with a hole unsure by about 0.04 eV, or 8% of a shift of 0.5 eV. In five defects' cells, a cutoff of 600 eV or four k-points moved r²SCAN's shifts by at most 0.01 eV, or 2% of their mean size. Between gases, such shifts were within about 5% of those of PySCF with all electrons, though each metal had only two or three gases. No larger cell was tried, and no second code has repeated a film.", "lab_check": "Against hydroxyls' measured O 1s shifts in eight crystalline hydroxides and oxyhydroxides, r²SCAN's were 14% (0.16 eV) off on average, mostly too small, which passes our bar of 25%. LAK's and HSE06's were 12% off. In amorphous InGaZnO₄, ZnGa₂O₄ and ZnAl₂O₄, seven separations of O 1s from a metal's line, less the same in that metal's own oxide, were 92% (0.23 eV) off in r²SCAN, which misses that bar, though the sources themselves scatter by 0.1 to 0.3 eV. The shifts of metal–metal bonds in GaSe and InSe had the right sign and were 33% too small, but are too few for a test. No shift at a vacancy or a hydride was checked.", "series": "XPS shifts: oxygen vacancies in amorphous In–Ga–Zn oxide (In:Ga:Zn = 1:2:1)", "cell": {"name": "cell 4, site 90", "atoms_with_no_defect": "In18 Ga36 Zn18 O99", "side_Å": 12.97, "film's_density_g/cm³": 5.66}, "charge": "0", "metals_about_the_vacant_site_in_the_perfect_film": "GaZn3", "atoms_within_4_Å_of_the_defect_or_described_below,_by_their_numbers_in_this_cell,_xyz_in_Å": "the vacant site: 0.00 0.00 0.00; Zn 59: 0.51 -1.04 -0.96; Zn 61: -0.60 1.40 -0.32; Zn 67: 0.97 0.15 1.25; O 92: -1.19 -1.99 -0.64; O 74: -2.14 0.69 1.08; Ga 44: -2.48 -1.07 0.35; O 144: -1.39 1.18 -2.09; O 73: 0.90 -1.71 2.21; O 156: 0.32 1.33 2.67; O 132: 1.34 -0.55 -2.67; O 118: 1.33 -2.87 -0.04; O 121: 2.93 -0.34 1.30; O 72: -1.08 3.25 0.19; In 3: -0.41 -3.19 1.28; O 142: -2.12 -2.11 1.88; O 166: -3.44 -0.24 -1.06; Ga 23: 2.65 -2.17 1.21; In 9: -0.10 0.65 -3.60; In 6: -1.65 1.13 3.15; O 88: 1.88 3.41 -0.61; O 107: -1.40 -1.17 -3.54", "atoms": [{"line": "O 1s of atom 92", "is": "the most changed O within 4 Å", "neighbours_(and_how_many_O_each_metal_has)": "Ga at 1.87 Å (5 O), Zn at 1.97 Å (3 O), Zn at 2.04 Å (4 O), In at 2.40 Å (6 O)", "from_the_defect_Å": 2.4, "in_the_perfect_film": "Ga at 1.92 Å (5 O), Zn at 1.92 Å (4 O), Zn at 1.95 Å (4 O), In at 2.41 Å (6 O)", "moved_from_there_Å": 0.27, "initial-state_shift_in_r²SCAN_eV": -0.37, "of_which_the_change_from_the_perfect_film_eV": 0.5, "shift_with_the_hole_eV": {"r²SCAN": -0.53, "LAK": -0.57, "HSE06": -0.59}}, {"line": "Zn 2p of atom 67", "is": "a metal with a share of the trapped electrons", "neighbours": "O at 1.96, 2.02 and 2.09 Å; nearest metal Zn at 2.55 Å", "from_the_defect_Å": 1.59, "in_the_perfect_film": "O at 1.91, 1.94, 1.97 and 1.99 Å; nearest metal Ga at 2.85 Å", "moved_from_there_Å": 0.39, "s_electrons_gained_in_r²SCAN": 0.08, "initial-state_shift_in_r²SCAN_eV": 0.6, "of_which_the_change_from_the_perfect_film_eV": 0.84, "shift_with_the_hole_eV": {"r²SCAN": -0.17, "LAK": -0.2, "HSE06": -0.26}}], "other_atoms_within_4_Å": {"columns": "the atom (and its neighbours), its distance from the defect in Å, its initial-state shift in r²SCAN, and the change in that from the perfect film, in eV", "rows": ["Zn 59 (3 O, was 4 O) 1.51 0.60 0.62", "Zn 61 (3 O, was 4 O) 1.56 0.32 0.54", "O 74 (InGa2Zn) 2.49 0.09 0.48", "Ga 44 (5 O) 2.72 -0.16 0.40", "O 144 (InZn2) 2.78 -0.77 -0.04", "O 73 (In2GaZn) 2.94 -0.36 -0.09", "O 156 (InGaZn) 3.00 0.05 -0.08", "O 132 (In2Zn) 3.04 -0.12 -0.08", "O 118 (InGa2Zn) 3.17 -0.07 -0.19", "O 121 (Ga2Zn) 3.22 -0.22 -0.22", "O 72 (GaZn2) 3.43 -0.67 -0.04", "In 3 (6 O) 3.46 -0.63 -0.11", "O 142 (InGa2) 3.53 -0.83 0.01", "O 166 (InGa2) 3.60 -0.28 0.01", "Ga 23 (5 O) 3.63 -0.40 -0.11", "In 9 (6 O) 3.66 -0.20 -0.07", "In 6 (5 O) 3.73 -0.03 0.17", "O 88 (Ga2Zn) 3.94 0.24 -0.12", "O 107 (InGa2) 3.98 -0.11 0.09"]}, "initial-state_shifts_in_r²SCAN_of_the_cell's_98_O": {"mean_change_from_the_perfect_film_of_the_13_within_4_Å_eV": 0.02, "greatest_eV": {"here": 0.76, "at_the_same_sites_in_the_perfect_film": 0.71}, "number_over_+0.8_eV": {"here": 0, "at_the_same_sites_in_the_perfect_film": 0}}, "mean_seconds_for_one_hole_on_16_vCPUs,_with_the_last_two_starting_from_r²SCAN's_orbitals": {"the start in PBEsol": 241, "r²SCAN": 374, "LAK": 402, "HSE06": 2288}, "run_times": ["r²SCAN ground state, with core levels and field gradients, in VASP, 2 runs (170 to 171 atoms): 1,137 to 1,310 s each on 16 vCPUs (AMD EPYC).", "single points with a core hole in r²SCAN, then LAK, then HSE06, in VASP, 2 runs (170 atoms): 3,173 to 3,441 s each on 16 vCPUs (Intel Xeon).", "LAK ground state, with core levels and field gradients, in VASP (170 atoms): 852 s on 16 vCPUs (Intel Xeon).", "HSE06 ground state, with core levels and field gradients, in VASP (170 atoms): 4,160 s on 16 vCPUs (Intel Xeon)."]}